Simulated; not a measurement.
{"material": "amorphous Sm₀.₉Al₀.₁O₁.₀₉N₀.₂₇ on GaAs", "family": "amorphous insulators on silicon, germanium and other cubic channels", "design": {"channel": "GaAs", "host": "Sm", "guest": "Al", "share": 0.1, "nitrogen": 0.2}, "what": "one periodic stack of amorphous Sm₀.₉Al₀.₁O₁.₀₉N₀.₂₇ and GaAs(001), with two interfaces", "formula": "Al5Ga48Sm48As40N17O66", "method": "A stack is periodic, with two abrupt interfaces on GaAs(001), and has no native oxide, interlayer, hydrogen or fixed charge. Both of the channel's faces end in Ga. The insulator has just enough extra anions to take the electrons of the faces' cut bonds. The insulator was melted and quenched between the faces by the learned potential PET-MAD, with every mass set to 25 u, under restraints that keep the channel whole, its back bonds free of anions, the anions apart and the film unpolarised. Then r²SCAN relaxed it for up to about eight steps at one k-point, with the channel's inner planes held, and lined up the two sides by the potentials at their atoms. The insulator's edges are medians over 6 cells of the glass alone, which PET-MAD quenched and r²SCAN relaxed. They are from PBE0 with 1/ε∞ of exact exchange, in one snapshot of PET-MAD's zero-point and 300 K vibrations. The channel's edges are HSE06's at r²SCAN's lattice, with the valence edge raised as spin–orbit coupling raises r²SCAN's. The code is our DFT code, but for the channel's lattice and spin–orbit shift and the glass's ε∞, which are VASP's.", "check_against_measurements": {"summary": "This method failed its check, against internal photoemission from one group on 12 channels and photoemission from seven groups on silicon. Between channels, a change in the insulator's conduction edge over the channel's valence edge was 0.68 eV off (root mean square), where 0.5 was allowed and predicting no change gives 0.70. A change of insulator was 0.69 eV off for electrons, against 0.64, and 0.87 for holes, against 0.92. Without silica, both were about twice as far off as predicting no change. Against internal photoemission, the conduction edges of insulators other than silica lay 0.5 eV too low on silicon, on average, and 0.5 eV too high on germanium. Barriers for holes were 0.7 eV too high on average, and Al₂O₃'s and HfO₂'s on silicon 0.9 to 2.3 eV too high. Nine of the alloy channels weren't compared, SiGe among them. The channel's gap, which the barrier for electrons subtracts, is unchecked, as are the density, the permittivity and the bonds.", "properties": {}}, "known_limit": "Where our DFT code holds a lanthanide's 4f shell in the core, it uses pslibrary's PAW files with an added f projector. That projector was set by agreement with VASP, so a repeat in VASP isn't wholly independent.", "caveats": ["The potential feels no long-range field, and it sets where the ions near the interface end up, and so the interface's dipole. Melting eight pairs again in r²SCAN moved their mean barriers by up to 0.7 eV, and the standard errors leave that out.", "A stack has a gap if r²SCAN gives it over 0.3 eV at its one k-point. The others are averaged in, and the mean is unsound if they are the majority.", "The learned potential treated Sm as Y. DFT has Sm with its 4f shell in the core, so the edges leave out any 4f levels.", "By our own rule, a cell is partly crystallised if its cations' strongest Bragg peak is over half a perfect crystal's. Glassy ones have 0.15 to 0.4 of it, and some lie between.", "The hybrid's gaps of these glasses can miss those of real films by about 2 eV either way. Silica's is 9.9 eV against a measured 8.9 (Afanas'ev and Stesmans, 2000)."], "this_stack": {"electron_barrier_ev": 0.905, "hole_barrier_ev": 1.608, "r2scan_gap_at_one_k_point_ev": 1.671}, "mean_of_all_stacks": {"electron_barrier_ev": 1.511, "hole_barrier_ev": 1.001, "percent_with_a_gap": 90.0}, "partly_crystallised": false, "strongest_bragg_peak_of_the_cations": 0.206, "mean_atom_of_the_channel_faces": {"bonds_to_insulator_anions": 1.875, "bonds_to_insulator_cations": 0.062, "bonds_along_the_face": 0.0, "share_with_under_four_bonds": 0.125}, "largest_force_left_ev_angstrom": 0.428, "quench_ps": 13.8, "structure_from_learned_potential": {"lattice_angstrom": [[11.336, 0.0, 0.0], [0.0, 11.336, 0.0], [0.0, 0.0, 33.124]], "sites_fractional": [["Ga", 0.9848, 0.0008, 0.4312], ["Ga", 0.2966, 0.2806, 0.4094], ["Ga", 0.9738, 0.4761, 0.422], ["Ga", 0.2599, 0.7753, 0.4295], ["Ga", 0.548, 0.0636, 0.4368], ["Ga", 0.7482, 0.2625, 0.4279], ["Ga", 0.4708, 0.4946, 0.4234], ["Ga", 0.7809, 0.7675, 0.437], ["As", 0.1219, 0.3705, 0.382], ["As", 0.3922, 0.1145, 0.3838], ["As", 0.1236, 0.8866, 0.3873], ["As", 0.3694, 0.6412, 0.3849], ["As", 0.6231, 0.3867, 0.3834], ["As", 0.8717, 0.1297, 0.3863], ["As", 0.632, 0.8854, 0.3954], ["As", 0.8739, 0.632, 0.3859], ["Ga", 0.9963, 0.2446, 0.341], ["Ga", 0.2512, 0.0007, 0.3419], ["Ga", 0.003, 0.753, 0.343], ["Ga", 0.2494, 0.5054, 0.3416], ["Ga", 0.5071, 0.2543, 0.3412], ["Ga", 0.7495, 0.9988, 0.3447], ["Ga", 0.5092, 0.7615, 0.3451], ["Ga", 0.7506, 0.5055, 0.342], ["As", 0.125, 0.125, 0.2995], ["As", 0.375, 0.375, 0.2995], ["As", 0.125, 0.625, 0.2995], ["As", 0.375, 0.875, 0.2995], ["As", 0.625, 0.125, 0.2995], ["As", 0.875, 0.375, 0.2995], ["As", 0.625, 0.625, 0.2995], ["As", 0.875, 0.875, 0.2995], ["Ga", 0.0, 0.0, 0.2567], ["Ga", 0.25, 0.25, 0.2567], ["Ga", 0.0, 0.5, 0.2567], ["Ga", 0.25, 0.75, 0.2567], ["Ga", 0.5, 0.0, 0.2567], ["Ga", 0.75, 0.25, 0.2567], ["Ga", 0.5, 0.5, 0.2567], ["Ga", 0.75, 0.75, 0.2567], ["As", 0.125, 0.375, 0.2139], ["As", 0.375, 0.125, 0.2139], ["As", 0.125, 0.875, 0.2139], ["As", 0.375, 0.625, 0.2139], ["As", 0.625, 0.375, 0.2139], ["As", 0.875, 0.125, 0.2139], ["As", 0.625, 0.875, 0.2139], ["As", 0.875, 0.625, 0.2139], ["Ga", 0.0, 0.25, 0.1711], ["Ga", 0.25, 0.0, 0.1711], ["Ga", 0.0, 0.75, 0.1711], ["Ga", 0.25, 0.5, 0.1711], ["Ga", 0.5, 0.25, 0.1711], ["Ga", 0.75, 0.0, 0.1711], ["Ga", 0.5, 0.75, 0.1711], ["Ga", 0.75, 0.5, 0.1711], ["As", 0.125, 0.125, 0.1283], ["As", 0.375, 0.375, 0.1283], ["As", 0.125, 0.625, 0.1283], ["As", 0.375, 0.875, 0.1283], ["As", 0.625, 0.125, 0.1283], ["As", 0.875, 0.375, 0.1283], ["As", 0.625, 0.625, 0.1283], ["As", 0.875, 0.875, 0.1283], ["Ga", 0.0029, 0.999, 0.0843], ["Ga", 0.2461, 0.2484, 0.0806], ["Ga", 0.0022, 0.4972, 0.0854], ["Ga", 0.2512, 0.7467, 0.0845], ["Ga", 0.4973, 0.0001, 0.0828], ["Ga", 0.7406, 0.2627, 0.0871], ["Ga", 0.4916, 0.5033, 0.0852], ["Ga", 0.7429, 0.7591, 0.0848], ["As", 0.1183, 0.3829, 0.0358], ["As", 0.3631, 0.1052, 0.0355], ["As", 0.115, 0.8536, 0.0387], ["As", 0.3751, 0.6281, 0.038], ["As", 0.6144, 0.3832, 0.043], ["As", 0.877, 0.1454, 0.0466], ["As", 0.6219, 0.8767, 0.0366], ["As", 0.85, 0.609, 0.0472], ["Ga", 0.9311, 0.3059, 0.9995], ["Ga", 0.2735, 0.9191, 0.9923], ["Ga", 0.9868, 0.6961, 0.0037], ["Ga", 0.2317, 0.5309, 0.9918], ["Ga", 0.5149, 0.2295, 0.0042], ["Ga", 0.7384, 0.0425, 0.0066], ["Ga", 0.499, 0.7326, 0.9852], ["Ga", 0.7157, 0.525, 0.9926], ["Sm", 0.2006, 0.2295, 0.8328], ["Sm", 0.1493, 0.638, 0.6652], ["N", 0.1556, 0.0721, 0.7222], ["Sm", 0.9339, 0.7093, 0.5927], ["O", 0.264, 0.7981, 0.6883], ["O", 0.6985, 0.9866, 0.5282], ["Al", 0.6396, 0.6008, 0.5062], ["Sm", 0.3804, 0.4379, 0.6522], ["O", 0.3562, 0.2032, 0.7933], ["O", 0.3203, 0.8553, 0.8659], ["O", 0.3007, 0.1861, 0.8855], ["O", 0.7529, 0.6822, 0.483], ["O", 0.3276, 0.8222, 0.5791], ["Sm", 0.101, 0.9286, 0.6818], ["Sm", 0.3766, 0.3558, 0.9084], ["O", 0.1716, 0.9738, 0.9489], ["Sm", 0.2224, 0.4094, 0.4941], ["Sm", 0.3247, 0.7078, 0.7472], ["O", 0.4944, 0.3063, 0.9559], ["O", 0.0656, 0.3601, 0.866], ["O", 0.3022, 0.5148, 0.9414], ["Sm", 0.7474, 0.8276, 0.9466], ["Sm", 0.5204, 0.1907, 0.685], ["O", 0.2296, 0.3158, 0.6187], ["N", 0.8174, 0.404, 0.9693], ["O", 0.1396, 0.6859, 0.8771], ["N", 0.5612, 0.7991, 0.6351], ["O", 0.5151, 0.6585, 0.8643], ["O", 0.2571, 0.0424, 0.6302], ["O", 0.1582, 0.0488, 0.8078], ["O", 0.482, 0.0137, 0.5644], ["N", 0.7175, 0.8209, 0.8792], ["Sm", 0.5336, 0.8645, 0.8451], ["N", 0.3214, 0.4862, 0.8524], ["Sm", 0.1592, 0.206, 0.6711], ["O", 0.4505, 0.0182, 0.7021], ["Sm", 0.5259, 0.3396, 0.4939], ["O", 0.5187, 0.5357, 0.6046], ["O", 0.4484, 0.5603, 0.7687], ["O", 0.3629, 0.3405, 0.5336], ["Sm", 0.9052, 0.4346, 0.5105], ["O", 0.222, 0.5626, 0.5344], ["Sm", 0.6137, 0.8554, 0.57], ["O", 0.974, 0.0842, 0.5577], ["Sm", 0.3672, 0.2014, 0.582], ["O", 0.1643, 0.3831, 0.7848], ["O", 0.5549, 0.6965, 0.5382], ["Sm", 0.9756, 0.7395, 0.7583], ["Sm", 0.3778, 0.6399, 0.5666], ["O", 0.9508, 0.8954, 0.7181], ["O", 0.0648, 0.8034, 0.6302], ["O", 0.8616, 0.3752, 0.4477], ["O", 0.9757, 0.5754, 0.5473], ["N", 0.9797, 0.3063, 0.6929], ["Sm", 0.1317, 0.524, 0.8358], ["O", 0.6937, 0.5731, 0.8123], ["Sm", 0.0793, 0.8017, 0.9277], ["Sm", 0.978, 0.0789, 0.934], ["Sm", 0.9946, 0.0455, 0.7648], ["Sm", 0.3402, 0.3926, 0.7559], ["O", 0.6946, 0.4631, 0.5292], ["O", 0.836, 0.4635, 0.8846], ["Sm", 0.7406, 0.8234, 0.6621], ["N", 0.3816, 0.8315, 0.9573], ["N", 0.6345, 0.188, 0.4611], ["Sm", 0.8879, 0.2926, 0.8529], ["Sm", 0.1322, 0.8689, 0.8358], ["O", 0.9143, 0.7392, 0.9536], ["Sm", 0.8844, 0.9582, 0.5192], ["Sm", 0.8621, 0.484, 0.6686], ["Sm", 0.3333, 0.9371, 0.5222], ["O", 0.0163, 0.0756, 0.4799], ["O", 0.5756, 0.2268, 0.5457], ["Al", 0.8196, 0.5121, 0.7894], ["O", 0.8943, 0.8778, 0.4557], ["Sm", 0.6237, 0.6007, 0.7379], ["O", 0.2658, 0.564, 0.6176], ["Sm", 0.0188, 0.4325, 0.7439], ["Sm", 0.5224, 0.1771, 0.8327], ["Sm", 0.8328, 0.9737, 0.8499], ["Sm", 0.5987, 0.9527, 0.7442], ["Sm", 0.5119, 0.4831, 0.8287], ["O", 0.7433, 0.6336, 0.6467], ["N", 0.7099, 0.1302, 0.7062], ["O", 0.9544, 0.8882, 0.8025], ["N", 0.5583, 0.3315, 0.8735], ["Sm", 0.343, 0.9976, 0.9092], ["N", 0.7821, 0.4845, 0.7345], ["O", 0.5755, 0.3115, 0.7806], ["O", 0.0493, 0.5282, 0.4688], ["N", 0.0686, 0.3206, 0.5265], ["Sm", 0.3373, 0.6566, 0.8939], ["O", 0.6796, 0.7868, 0.7255], ["Al", 0.0716, 0.1577, 0.5234], ["O", 0.353, 0.2901, 0.7018], ["O", 0.8799, 0.3689, 0.794], ["Sm", 0.6746, 0.2788, 0.9292], ["O", 0.837, 0.9886, 0.965], ["O", 0.7935, 0.8444, 0.5972], ["O", 0.518, 0.5679, 0.6841], ["O", 0.5387, 0.5304, 0.4731], ["O", 0.6407, 0.1441, 0.9786], ["O", 0.019, 0.0741, 0.6444], ["O", 0.8675, 0.1404, 0.8034], ["O", 0.7833, 0.3417, 0.6293], ["Sm", 0.7473, 0.2667, 0.7569], ["O", 0.0897, 0.6027, 0.9707], ["Sm", 0.1013, 0.9775, 0.5901], ["Sm", 0.9742, 0.4552, 0.9305], ["O", 0.2565, 0.5309, 0.7117], ["Sm", 0.7004, 0.6254, 0.8814], ["N", 0.638, 0.6487, 0.9598], ["O", 0.4281, 0.8683, 0.772], ["O", 0.5036, 0.0266, 0.8765], ["O", 0.959, 0.582, 0.7966], ["N", 0.3689, 0.3754, 0.446], ["Sm", 0.0935, 0.6892, 0.5063], ["Al", 0.5784, 0.0831, 0.5241], ["Al", 0.5806, 0.635, 0.6409], ["O", 0.2082, 0.0801, 0.5404], ["Sm", 0.3109, 0.0426, 0.7572], ["O", 0.4741, 0.0274, 0.486], ["N", 0.0055, 0.9362, 0.8863], ["O", 0.0061, 0.2694, 0.9487], ["O", 0.0147, 0.83, 0.5456], ["N", 0.2521, 0.794, 0.4829], ["N", 0.4907, 0.2812, 0.6277], ["Sm", 0.8589, 0.1843, 0.6601], ["O", 0.6306, 0.0041, 0.8062], ["O", 0.8237, 0.1504, 0.8926], ["Sm", 0.3825, 0.8969, 0.6436], ["Sm", 0.1254, 0.4516, 0.5845], ["Sm", 0.6298, 0.3684, 0.5905], ["O", 0.0088, 0.5476, 0.6275], ["O", 0.004, 0.6038, 0.7093], ["O", 0.1621, 0.7404, 0.7806]]}, "structure_after_r2scan": {"lattice_angstrom": [[11.336, 0.0, 0.0], [0.0, 11.336, 0.0], [0.0, 0.0, 33.124]], "sites_fractional": [["Ga", 0.9891, 0.9905, 0.4309], ["Ga", 0.3006, 0.2735, 0.4073], ["Ga", 0.9711, 0.4672, 0.418], ["Ga", 0.264, 0.7681, 0.4271], ["Ga", 0.5506, 0.0555, 0.4356], ["Ga", 0.7483, 0.251, 0.425], ["Ga", 0.474, 0.4931, 0.4207], ["Ga", 0.789, 0.7588, 0.435], ["As", 0.1242, 0.3644, 0.3806], ["As", 0.3951, 0.1074, 0.3824], ["As", 0.1264, 0.8818, 0.3862], ["As", 0.3707, 0.6368, 0.3823], ["As", 0.6248, 0.382, 0.3825], ["As", 0.8747, 0.1199, 0.3855], ["As", 0.6348, 0.8791, 0.3954], ["As", 0.8755, 0.6273, 0.3831], ["Ga", 0.9945, 0.241, 0.3407], ["Ga", 0.2504, 0.9994, 0.3412], ["Ga", 0.0036, 0.7524, 0.3421], ["Ga", 0.2482, 0.5025, 0.341], ["Ga", 0.5055, 0.2528, 0.3408], ["Ga", 0.7481, 0.9953, 0.3442], ["Ga", 0.5102, 0.7605, 0.3444], ["Ga", 0.7494, 0.5027, 0.3409], ["As", 0.125, 0.125, 0.2995], ["As", 0.375, 0.375, 0.2995], ["As", 0.125, 0.625, 0.2995], ["As", 0.375, 0.875, 0.2995], ["As", 0.625, 0.125, 0.2995], ["As", 0.875, 0.375, 0.2995], ["As", 0.625, 0.625, 0.2995], ["As", 0.875, 0.875, 0.2995], ["Ga", 0.0, 0.0, 0.2567], ["Ga", 0.25, 0.25, 0.2567], ["Ga", 0.0, 0.5, 0.2567], ["Ga", 0.25, 0.75, 0.2567], ["Ga", 0.5, 0.0, 0.2567], ["Ga", 0.75, 0.25, 0.2567], ["Ga", 0.5, 0.5, 0.2567], ["Ga", 0.75, 0.75, 0.2567], ["As", 0.125, 0.375, 0.2139], ["As", 0.375, 0.125, 0.2139], ["As", 0.125, 0.875, 0.2139], ["As", 0.375, 0.625, 0.2139], ["As", 0.625, 0.375, 0.2139], ["As", 0.875, 0.125, 0.2139], ["As", 0.625, 0.875, 0.2139], ["As", 0.875, 0.625, 0.2139], ["Ga", 0.0, 0.25, 0.1711], ["Ga", 0.25, 0.0, 0.1711], ["Ga", 0.0, 0.75, 0.1711], ["Ga", 0.25, 0.5, 0.1711], ["Ga", 0.5, 0.25, 0.1711], ["Ga", 0.75, 0.0, 0.1711], ["Ga", 0.5, 0.75, 0.1711], ["Ga", 0.75, 0.5, 0.1711], ["As", 0.125, 0.125, 0.1283], ["As", 0.375, 0.375, 0.1283], ["As", 0.125, 0.625, 0.1283], ["As", 0.375, 0.875, 0.1283], ["As", 0.625, 0.125, 0.1283], ["As", 0.875, 0.375, 0.1283], ["As", 0.625, 0.625, 0.1283], ["As", 0.875, 0.875, 0.1283], ["Ga", 0.0048, 0.9987, 0.0853], ["Ga", 0.2457, 0.2475, 0.0826], ["Ga", 0.002, 0.4972, 0.0869], ["Ga", 0.2508, 0.7466, 0.0856], ["Ga", 0.4972, 0.9983, 0.0846], ["Ga", 0.7424, 0.2611, 0.0883], ["Ga", 0.4955, 0.5002, 0.0863], ["Ga", 0.7445, 0.7554, 0.0865], ["As", 0.1168, 0.3789, 0.0393], ["As", 0.3578, 0.1, 0.0394], ["As", 0.112, 0.8541, 0.0412], ["As", 0.377, 0.6244, 0.0419], ["As", 0.616, 0.3768, 0.0443], ["As", 0.8813, 0.1462, 0.0491], ["As", 0.6203, 0.8705, 0.0409], ["As", 0.8475, 0.6036, 0.0497], ["Ga", 0.9315, 0.3042, 0.0018], ["Ga", 0.2748, 0.9189, 0.997], ["Ga", 0.9839, 0.6978, 0.0083], ["Ga", 0.2322, 0.5258, 0.9988], ["Ga", 0.5132, 0.2157, 0.0098], ["Ga", 0.7434, 0.0303, 0.0139], ["Ga", 0.4999, 0.7278, 0.991], ["Ga", 0.7168, 0.5187, 0.995], ["Sm", 0.1985, 0.2031, 0.8343], ["Sm", 0.1517, 0.6287, 0.6624], ["N", 0.1617, 0.0602, 0.7255], ["Sm", 0.9248, 0.6922, 0.5915], ["O", 0.2764, 0.782, 0.6866], ["O", 0.6885, 0.9787, 0.5257], ["Al", 0.648, 0.5952, 0.502], ["Sm", 0.3878, 0.4323, 0.6526], ["O", 0.3613, 0.1698, 0.7944], ["O", 0.3247, 0.8368, 0.8673], ["O", 0.3288, 0.1657, 0.8824], ["O", 0.7674, 0.6708, 0.4806], ["O", 0.3654, 0.8058, 0.5772], ["Sm", 0.1075, 0.9101, 0.686], ["Sm", 0.373, 0.3397, 0.9125], ["O", 0.1757, 0.9742, 0.9541], ["Sm", 0.2187, 0.4095, 0.4882], ["Sm", 0.3276, 0.6865, 0.7463], ["O", 0.4916, 0.2878, 0.9613], ["O", 0.0779, 0.326, 0.874], ["O", 0.2847, 0.495, 0.9473], ["Sm", 0.742, 0.8253, 0.9501], ["Sm", 0.5249, 0.1777, 0.6867], ["O", 0.2356, 0.3072, 0.6188], ["N", 0.8228, 0.4038, 0.9698], ["O", 0.1376, 0.669, 0.8814], ["N", 0.5802, 0.8028, 0.641], ["O", 0.5239, 0.6434, 0.8699], ["O", 0.2585, 0.0332, 0.6317], ["O", 0.1522, 0.0263, 0.8102], ["O", 0.4788, 0.0158, 0.5629], ["N", 0.7227, 0.8095, 0.8819], ["Sm", 0.5383, 0.8398, 0.8449], ["N", 0.3256, 0.4733, 0.8583], ["Sm", 0.1698, 0.195, 0.673], ["O", 0.4551, 0.001, 0.7053], ["Sm", 0.5328, 0.3396, 0.4909], ["O", 0.5313, 0.536, 0.607], ["O", 0.45, 0.5397, 0.7718], ["O", 0.3686, 0.3623, 0.5346], ["Sm", 0.9009, 0.418, 0.5072], ["O", 0.2109, 0.5619, 0.5303], ["Sm", 0.6037, 0.8491, 0.5705], ["O", 0.9702, 0.0841, 0.5572], ["Sm", 0.3707, 0.1984, 0.5792], ["O", 0.1748, 0.3647, 0.79], ["O", 0.5708, 0.6841, 0.5363], ["Sm", 0.9203, 0.7391, 0.7532], ["Sm", 0.3866, 0.6156, 0.5598], ["O", 0.9325, 0.9059, 0.7149], ["O", 0.0573, 0.7916, 0.6308], ["O", 0.8598, 0.366, 0.4421], ["O", 0.9693, 0.5637, 0.544], ["N", 0.9809, 0.2958, 0.6977], ["Sm", 0.1193, 0.4977, 0.8421], ["O", 0.7117, 0.5645, 0.8173], ["Sm", 0.083, 0.7948, 0.9317], ["Sm", 0.9868, 0.0722, 0.9404], ["Sm", 0.9879, 0.0449, 0.765], ["Sm", 0.3582, 0.3613, 0.7613], ["O", 0.6933, 0.454, 0.5239], ["O", 0.8899, 0.4882, 0.8829], ["Sm", 0.7689, 0.8317, 0.6609], ["N", 0.3812, 0.8247, 0.9641], ["N", 0.6397, 0.1764, 0.46], ["Sm", 0.8868, 0.2898, 0.8601], ["Sm", 0.119, 0.8417, 0.8344], ["O", 0.9115, 0.7248, 0.9567], ["Sm", 0.8778, 0.9489, 0.5201], ["Sm", 0.8645, 0.4759, 0.671], ["Sm", 0.3319, 0.9279, 0.5207], ["O", 0.0177, 0.0652, 0.4792], ["O", 0.5728, 0.2212, 0.544], ["Al", 0.8401, 0.5091, 0.7938], ["O", 0.906, 0.8623, 0.4547], ["Sm", 0.6275, 0.5971, 0.743], ["O", 0.2729, 0.5536, 0.614], ["Sm", 0.0475, 0.4391, 0.7433], ["Sm", 0.5231, 0.1574, 0.8382], ["Sm", 0.8284, 0.9704, 0.8536], ["Sm", 0.6178, 0.9409, 0.745], ["Sm", 0.5208, 0.4719, 0.8333], ["O", 0.7558, 0.633, 0.6441], ["N", 0.7164, 0.1209, 0.7114], ["O", 0.9386, 0.8828, 0.8021], ["N", 0.5745, 0.3192, 0.8789], ["Sm", 0.3518, 0.9796, 0.9119], ["N", 0.7928, 0.4847, 0.7397], ["O", 0.569, 0.3056, 0.7823], ["O", 0.0425, 0.5162, 0.4652], ["N", 0.0727, 0.3094, 0.5233], ["Sm", 0.3396, 0.6415, 0.8986], ["O", 0.7239, 0.7725, 0.7317], ["Al", 0.072, 0.1481, 0.522], ["O", 0.3582, 0.2807, 0.7018], ["O", 0.9041, 0.3699, 0.7995], ["Sm", 0.6783, 0.2578, 0.9364], ["O", 0.8468, 0.9768, 0.9739], ["O", 0.7984, 0.8524, 0.5933], ["O", 0.5248, 0.5724, 0.6861], ["O", 0.5389, 0.5382, 0.4695], ["O", 0.6355, 0.1224, 0.9865], ["O", 0.0226, 0.0609, 0.6471], ["O", 0.8629, 0.1439, 0.8087], ["O", 0.7877, 0.3313, 0.6304], ["Sm", 0.7556, 0.2669, 0.7611], ["O", 0.0976, 0.6096, 0.9795], ["Sm", 0.0963, 0.9706, 0.5917], ["Sm", 0.0024, 0.4609, 0.9367], ["O", 0.2412, 0.5106, 0.7146], ["Sm", 0.7215, 0.6127, 0.8865], ["N", 0.6341, 0.6425, 0.9658], ["O", 0.4605, 0.8277, 0.7731], ["O", 0.5228, 0.0022, 0.8827], ["O", 0.9774, 0.588, 0.7963], ["N", 0.3752, 0.3706, 0.4423], ["Sm", 0.0786, 0.6879, 0.5003], ["Al", 0.574, 0.079, 0.522], ["Al", 0.5923, 0.6377, 0.643], ["O", 0.2067, 0.0744, 0.5401], ["Sm", 0.31, 0.9993, 0.7622], ["O", 0.4689, 0.0272, 0.4838], ["N", 0.0053, 0.9293, 0.8896], ["O", 0.0144, 0.2666, 0.9542], ["O", 0.0161, 0.8217, 0.5461], ["N", 0.2554, 0.7802, 0.4804], ["N", 0.4979, 0.2729, 0.628], ["Sm", 0.8622, 0.1718, 0.6622], ["O", 0.6341, 0.9961, 0.8085], ["O", 0.8216, 0.1392, 0.9002], ["Sm", 0.3917, 0.8875, 0.6451], ["Sm", 0.1286, 0.4378, 0.5812], ["Sm", 0.6366, 0.3645, 0.5898], ["O", 0.0107, 0.531, 0.6261], ["O", 0.9998, 0.6114, 0.7066], ["O", 0.1686, 0.7744, 0.7713]]}, "definitions": "The barrier for holes is the channel's valence edge less the insulator's, and that for electrons is the insulator's conduction edge less the channel's. By our own rule, the glass's valence edge passes over one filled level for every 20 anions, which in oxides usually puts it 0.2 to 0.7 eV under the highest, and with nitrogen can put it further. Its conduction edge passes over up to as many empty levels that are spread over fewer than ten atoms.", "run_times": ["r²SCAN and HSE06 on the channel's crystal in our DFT code (8 atoms): 46 s on 16 vCPUs (Intel Xeon).", "melt, quench and vibrations of the glass with PET-MAD, 6 runs (97 atoms): 1,919 to 2,380 s each on 4 vCPUs (AMD EPYC).", "r²SCAN relaxation of the glass in our DFT code, 6 runs (97 atoms): 232 to 1,202 s each on 16 vCPUs (AMD EPYC, Intel Xeon).", "levels of the glass in our DFT code, once with HSE06 and twice with dielectric-dependent PBE0, 6 runs (97 atoms): 254 to 548 s each on 16 vCPUs (AMD EPYC, Intel Xeon).", "melt and quench of the insulator on the channel with PET-MAD, 10 runs (224 atoms): 637 to 1,278 s each on 16 vCPUs (AMD EPYC, Intel Xeon).", "r²SCAN relaxation of the stack in our DFT code, 10 runs (224 atoms): 346 to 1,030 s each on 16 vCPUs (AMD EPYC, Intel Xeon)."]}